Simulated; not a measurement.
{"material": "amorphous In₆₀Zn₂₁Hf₁₉ oxide", "family": "amorphous oxide semiconductors", "design": {"base": "In", "second": "Zn", "second_percent": 21, "third": "Hf", "third_percent": 19, "fourth": null, "fourth_percent": 0}, "nominal_atomic_percent": {"Hf": 7.63, "In": 24.1, "O": 59.84, "Zn": 8.43}, "method": "One cell of this glass, which learned potentials quenched from the melt and DFT then relaxed. One cell's values scatter about the glass's. Springs kept the hot anions from pairing. So fast a quench leaves more disorder than a real glass has, and the composition may really crystallise or unmix. VASP then calculated the cells in r²SCAN+rVV10 at one k-point, without spin. A cell counts as relaxed if no force is over 0.15 eV/Å. A learned potential proposes how the ions follow a strain or a field, and directions in which it slides are pinned. That can leave one cell's modulus a fifth too high. The moduli are Voigt's averages, an upper bound. Neighbours are counted within 1.32 times the cation's usual distance to its three nearest anions, and their means are over the cations. The mean bond length averages each kind of bond's median. The formation energy is from the elements' crystals and molecules, whose runs had their own cutoff and k-meshes, with no correction. The electrons' responses are plain r²SCAN's. ε∞ is from our DFT code, by perturbation theory on a 3×3×3 mesh, with the cells as VASP had relaxed them. The ions' part of κ is VASP's, with Born charges from a finite field at one k-point. The spectrum is VASP's, of independent electrons on a 3×3×3 mesh, with the empty bands raised by HSE06's shift. Tauc's line is fitted where α is 30,000 to 200,000 per cm, and no gap is given where it ends well below the cells' lowest transitions. The index is at 633 nm, from our DFT code's ε∞, with that spectrum's dispersion.", "check_against_measurements": {"summary": "Against measurements on dense films and bulk glasses of oxides and oxynitrides, this method's mean error, and its root-mean-square error in a change, were: density 1% low and 5% (45 cases); Young's modulus 18% low and 21% (29 cases); index 1% high and 3% (34 cases); dielectric constant κ 3% low and 37% (76 cases); Tauc gap 13% low and 23% (31 cases, and 1 with no value). Over amorphous materials of all sorts, they were 1% high and 2% for 50 bond lengths, and 1% high and 13% for 53 coordination numbers. No formation energy or thermal conductivity was compared. Those cases had ε∞ from VASP's finite field at one k-point, so the index and κ with our DFT code's ε∞ haven't been compared with measurements.", "properties": {"density": {"bar": "met", "least_change_taken_as_resolved": "12%"}, "Young's modulus": {"bar": "missed, with an error in a change of 21% (23% among films), against a bar of 11% and 64% for predicting no change", "least_change_taken_as_resolved": "26%"}, "refractive index": {"bar": "missed, with an error in a change of 4.1% among films, against a bar of 3.5% and 19% for predicting no change", "least_change_taken_as_resolved": "7%"}, "dielectric constant κ": {"bar": "missed, with an error in a change of 37% (45% among films), against a bar of 15% and 90% for predicting no change", "least_change_taken_as_resolved": "57%"}, "mean bond length": {"bar": "missed, with an error in a change of 2.7% among films, against a bar of 2% and 22% for predicting no change", "least_change_taken_as_resolved": "4%"}, "mean coordination number": {"bar": "missed, with an error in a change of 13% (15% among films), against a bar of 10% and 69% for predicting no change", "least_change_taken_as_resolved": "17%"}}}, "atoms_in_the_cell": {"Hf": 8, "In": 24, "O": 60, "Zn": 8}, "density_g_per_cm3": 7.204, "youngs_modulus_gpa": 102.703, "mean_coordination": 5.4, "mean_bond_length_angstrom": 2.116, "formation_energy_ev_per_atom": -2.178, "static_dielectric_constant": 16.366, "refractive_index": 2.13, "bulk_modulus_gpa": 114.252, "shear_modulus_gpa": 38.033, "electronic_dielectric_constant": 4.337, "hse06_gap_between_levels_at_gamma_ev": 2.607, "failures": [], "structure_from_the_learned_potential": {"cubic_cell_side_angstrom": 10.963, "positions_angstrom": {"Hf": [[10.072, 0.409, 5.209], [6.23, 6.115, 3.034], [2.254, 5.081, 9.701], [0.91, 7.984, 9.912], [8.61, 0.303, 2.027], [1.511, 6.023, 6.174], [1.257, 2.66, 4.233], [5.642, 9.759, 2.06]], "In": [[8.954, 3.539, 3.819], [0.055, 5.313, 1.474], [5.618, 3.659, 8.536], [10.769, 7.979, 3.386], [9.458, 2.211, 10.364], [0.662, 10.707, 0.361], [6.284, 0.919, 10.715], [7.314, 7.324, 8.483], [4.135, 1.606, 6.301], [9.365, 5.247, 9.374], [10.022, 8.184, 6.703], [6.662, 10.751, 7.741], [4.383, 8.805, 5.328], [0.758, 2.616, 7.959], [9.556, 10.536, 8.727], [2.772, 8.177, 2.223], [4.82, 5.768, 6.11], [4.03, 8.925, 9.826], [3.276, 1.23, 9.659], [7.4, 4.104, 0.705], [3.008, 5.093, 3.001], [8.589, 8.215, 0.863], [7.511, 8.54, 4.496], [1.782, 10.13, 7.47]], "O": [[0.523, 0.757, 3.832], [1.981, 4.522, 4.956], [8.233, 9.131, 7.832], [1.998, 4.694, 0.767], [10.926, 6.873, 5.317], [3.21, 7.064, 6.145], [1.937, 3.046, 9.687], [5.071, 10.689, 9.262], [10.952, 0.996, 9.347], [8.829, 1.41, 3.781], [0.873, 8.051, 7.806], [10.857, 3.742, 3.094], [2.802, 3.031, 2.693], [7.773, 1.989, 0.844], [5.512, 1.732, 4.55], [4.336, 8.85, 0.861], [4.192, 4.982, 9.372], [1.306, 8.763, 0.822], [6.487, 5.715, 7.323], [2.494, 1.303, 7.687], [1.589, 8.959, 3.815], [9.483, 9.275, 4.919], [1.396, 6.471, 2.712], [8.003, 6.475, 4.386], [5.713, 7.352, 4.871], [2.887, 1.48, 4.644], [7.968, 3.683, 5.693], [9.706, 6.828, 1.99], [5.051, 4.808, 4.183], [6.23, 9.834, 5.91], [4.195, 6.711, 2.661], [3.289, 10.278, 6.15], [7.183, 10.364, 3.398], [0.091, 2.228, 5.922], [5.478, 7.646, 9.251], [7.426, 4.344, 2.784], [4.947, 2.386, 10.115], [10.215, 1.071, 1.032], [1.354, 4.886, 7.799], [7.332, 10.166, 0.704], [7.969, 0.866, 9.209], [10.216, 9.238, 10.21], [8.397, 0.772, 6.382], [6.862, 7.983, 2.338], [9.119, 6.428, 7.568], [5.986, 1.735, 7.368], [10.787, 10.401, 6.913], [8.218, 6.848, 10.302], [7.409, 4.074, 9.554], [2.738, 7.128, 9.939], [2.192, 9.894, 9.464], [4.575, 3.752, 6.669], [5.938, 5.515, 1.056], [9.582, 4.165, 0.304], [4.151, 9.715, 3.446], [2.361, 0.925, 0.561], [9.74, 3.308, 8.434], [9.661, 9.578, 2.146], [5.221, 0.716, 1.647], [0.269, 6.1, 10.125]], "Zn": [[4.282, 1.701, 3.006], [5.158, 6.225, 10.494], [8.062, 5.626, 6.086], [2.114, 2.77, 0.861], [2.297, 10.647, 4.209], [8.347, 2.505, 7.273], [6.979, 0.591, 4.923], [6.075, 3.451, 5.116]]}}, "structure_relaxed_by_dft": {"cubic_cell_side_angstrom": 10.931, "positions_angstrom": {"Hf": [[10.027, 0.453, 5.152], [6.258, 6.077, 3.022], [2.201, 5.101, 9.752], [0.928, 8.093, 9.904], [8.423, 0.379, 1.933], [1.546, 6.098, 6.256], [1.292, 2.72, 4.232], [5.621, 9.656, 2.016]], "In": [[8.971, 3.535, 3.794], [0.05, 5.359, 1.45], [5.435, 3.481, 8.601], [10.687, 7.939, 3.413], [9.509, 2.196, 10.282], [0.644, 10.647, 1.683], [6.184, 0.853, 10.566], [7.317, 7.292, 8.43], [4.13, 1.59, 6.339], [9.382, 5.256, 9.332], [10.017, 8.222, 6.706], [6.797, 10.697, 7.632], [4.49, 8.738, 5.34], [0.715, 2.683, 7.879], [9.623, 10.471, 8.816], [2.776, 8.14, 2.112], [4.867, 5.72, 6.13], [4.106, 8.847, 9.67], [2.734, 1.122, 9.821], [7.384, 4.099, 0.647], [3.018, 5.14, 3.046], [8.585, 8.205, 0.75], [7.549, 8.515, 4.447], [1.78, 10.178, 7.41]], "O": [[0.45, 0.879, 3.646], [1.945, 4.59, 4.992], [8.283, 9.084, 7.78], [2.03, 4.762, 0.873], [0.068, 6.976, 5.307], [3.277, 7.062, 6.144], [1.689, 3.069, 9.811], [5.385, 10.396, 9.133], [0.058, 1.035, 9.162], [8.734, 1.424, 3.714], [0.959, 8.062, 7.757], [10.874, 3.788, 3.045], [2.865, 3.071, 2.773], [7.657, 1.966, 0.765], [5.446, 1.72, 4.542], [4.326, 8.819, 0.766], [4.12, 4.866, 9.425], [1.314, 8.845, 0.774], [6.572, 5.694, 7.245], [2.462, 1.352, 7.685], [1.41, 9.311, 3.38], [9.504, 9.281, 4.861], [1.4, 6.562, 2.754], [8.128, 6.475, 4.331], [5.794, 7.273, 4.848], [2.813, 1.473, 4.724], [7.981, 3.659, 5.653], [9.685, 6.871, 1.93], [5.072, 4.785, 4.185], [6.287, 9.777, 5.832], [4.213, 6.747, 2.7], [3.343, 10.214, 6.125], [7.157, 10.302, 3.342], [0.082, 2.228, 5.849], [5.406, 7.43, 9.076], [7.477, 4.365, 2.729], [4.608, 2.079, 9.99], [10.087, 1.006, 0.964], [1.354, 4.884, 7.826], [7.276, 10.072, 0.642], [8.037, 0.879, 9.145], [9.993, 8.905, 10.09], [8.373, 0.792, 6.282], [6.861, 7.927, 2.283], [9.179, 6.421, 7.533], [6.053, 1.74, 7.341], [10.756, 10.386, 6.84], [8.064, 6.678, 10.287], [7.268, 3.918, 9.492], [2.733, 7.109, 9.94], [2.304, 9.905, 9.381], [4.523, 3.718, 6.682], [5.831, 5.404, 1.091], [9.56, 4.146, 0.275], [4.134, 9.593, 3.441], [2.182, 0.943, 0.908], [9.673, 3.357, 8.375], [9.641, 9.635, 2.131], [5.267, 0.674, 1.642], [0.277, 6.157, 10.148]], "Zn": [[4.321, 1.744, 2.926], [5.161, 6.148, 10.462], [8.128, 5.605, 6.039], [2.007, 2.832, 0.983], [2.494, 10.593, 4.249], [8.176, 2.5, 7.34], [6.958, 0.613, 4.829], [6.091, 3.418, 5.129]]}}, "run_times": ["r²SCAN response to a field in our DFT code, 4 runs (99 to 100 atoms): 31 to 35 s each on one H100."]}